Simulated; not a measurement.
{"formula": "VMnGe", "space_group": "P-62m", "property": "magnetic ground state among collinear orders", "method": {"name": "r²SCAN", "program": "dft", "known_error": "On metals of V to Ni other than oxides and halides in our tests, it told rightly whether a magnet has a net moment or is an antiferromagnet in 82 of 96, made strong magnets' net moments 14% too large on average, and gave moments to 13 of 22 that have no magnetic order. Its competing phases and elements may have used any of our builds. Put on one zero, their energies agreed within 0.13 meV per atom in nine of ten, but about one magnetic run in fifty ended in another state."}, "notes": ["The moments are spins alone, and a site's is that within a sphere whose radius is about 0.4 of its atom's shortest bond.", "A label such as Ge1 counts that element's sites, in the structure's order.", "Plain r²SCAN's moments in the antiferromagnetic metals that we tested were about right where the measured ones are large, but 1 to 2 μB too high where those are about 2 μB or less. Plain r²SCAN also gives moments, small or large, to many metals that have no magnetic order.", "r²SCAN's large moments on V or Mn made several metals' volumes over 5% too large in our tests."], "caution": "Some of these results are doubtful; see the notes after them.", "structure": {"cell": {"a": 6.731, "c": 3.259}, "sites": [["V", "3f", 0.3962, 0, 0], ["Mn", "3g", 0.7335, 0, 0.5], ["Ge", "1a", 0, 0, 0], ["Ge", "2d", "1/3", "2/3", 0.5]], "relaxed_in": "r²SCAN", "starting_structure": "a calculated one from the Alexandria database"}, "values": {"magnetic_order": "antiferromagnetic", "kind_of_order_is_decided_in_this_method": false, "net_moment_μB_per_formula_unit": 0.0, "site_moments_μB": {"V": [1.55, -1.55, 0.91, -0.91], "Mn": [3.29, -3.29, 3.26, -3.26], "Ge1": [0.08, -0.08]}, "list_of_orders": [{"order": "the ground state's order (spins opposed in 1/3 of the Mn–V pairs at 2.79 Å, all at 2.86 Å and none of the Mn–Mn pairs at 3.26 Å)", "energy_meV_per_magnetic_atom": -2.1}, {"order": "Mn opposed to V (spins opposed in all of the Mn–V pairs at 2.79 Å, all at 2.86 Å and none of the Mn–Mn pairs at 3.26 Å) (1.6 μB on V)", "energy_meV_per_magnetic_atom": 0}, {"order": "spins opposed in 2/3 of the Mn–V pairs at 2.79 Å, 2/3 at 2.86 Å and none of the Mn–Mn pairs at 3.26 Å (0.7 μB on V)", "energy_meV_per_magnetic_atom": 45}]}, "ground_state": {"method": "r²SCAN", "program": "dft", "energy_above_hull_meV_per_atom": 29}, "notes_on_the_results": {"notes": ["By their coarse meshes of k-points, the list's energies can be several meV off.", "The magnetic order is undecided, since the lowest states are too close to rank with confidence. One of them has a net moment of 1.6 μB per formula unit, and the values are for another. Spins are opposed in 1/3 of the Mn–V pairs at 2.79 Å and in all at 2.86 Å.", "This is the lowest state found from 26 collinear starts. The list's distances and energies, per V or Mn atom, are from rougher runs with fewer k-points, on one structure close to the final one. With the two compared states relaxed and with the full k-points, this state lies 0.4 meV per V or Mn atom below the state that parallel spins led to. Some spins of a parallel start turned over by themselves, so there is no relaxed parallel state to compare with. The list leaves out further states, from +46 up.", "In its magnetic order, a distortion strains the crystal by up to 1.0% and shifts atoms by up to 0.08 Å, which is averaged out in the structure that is given."]}}